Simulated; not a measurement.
{"formula": "Ce4AsTe3", "space_group": "I4/mmm", "property": "magnetic ground state among collinear orders", "method": {"name": "r²SCAN+rVV10", "program": "dft", "known_error": "On compounds of Ce, Yb and the actinides in our tests, it told rightly whether a magnet has a net moment or is an antiferromagnet in 29 of 41, and gave moments to 30 of 43 that have no magnetic order. Its competing phases and elements may have used any of our builds. Put on one zero, their energies agreed within 0.13 meV per atom in nine of ten, but about one magnetic run in fifty ended in another state."}, "notes": ["The moments are spins alone, and a site's is that within a sphere whose radius is about 0.4 of its atom's shortest bond.", "A label such as Ce1 counts that element's sites, in the structure's order.", "r²SCAN leaves the 4f electron of trivalent Ce at the Fermi level, which can make an insulator a metal. A partly filled 4f shell has several states in r²SCAN, and a calculation can end in one that is up to 0.1 eV per atom above the lowest.", "r²SCAN+rVV10 can give a metal moments that are too large, or that the real one lacks, and can choose the wrong order.", "The moment on Ce is the spin alone, without the orbital moment, which opposes the spin and is usually larger."], "caution": "Some of these results are doubtful; see the notes after them.", "values": {"magnetic_order": "ferrimagnetic", "kind_of_order_is_decided_in_this_method": true, "net_moment_μB_per_formula_unit": 0.1, "magnetisation_T": 0.005, "site_moments_μB": {"Ce1": -1.09, "Ce2": 1.1}, "spin_polarisation_at_fermi_level_percent": -2, "with_spin_orbit": {"sizes_of_spin_moments_μB": {"Ce": 1.06}, "net_spin_moment_μB_per_formula_unit": 0.26}, "without_it_on_the_same_k_points": {"sizes_of_spin_moments_μB": {"Ce": 1.08}, "net_spin_moment_μB_per_formula_unit": 0.28}, "list_of_orders": [{"order": "spins opposed in none of the Ce1–Ce2 pairs at 4.36 Å, all of the Ce2–Ce2 pairs at 4.49 Å, 1/3 of the Ce1–Ce1 pairs at 6.33 Å, none of the Ce2–Ce2 pairs at 6.33 Å and none at 6.68 Å", "energy_meV_per_magnetic_atom": -105}, {"order": "spins opposed in half of the Ce1–Ce2 pairs at 4.36 Å, none of the Ce2–Ce2 pairs at 4.49 Å, 1/3 of the Ce1–Ce1 pairs at 6.33 Å, none of the Ce2–Ce2 pairs at 6.33 Å and none at 6.68 Å", "energy_meV_per_magnetic_atom": -99}, {"order": "spins opposed in half of the Ce1–Ce2 pairs at 4.36 Å, all of the Ce2–Ce2 pairs at 4.49 Å, none of the Ce1–Ce1 pairs at 6.33 Å, none of the Ce2–Ce2 pairs at 6.33 Å and none at 6.68 Å", "energy_meV_per_magnetic_atom": -57}, {"order": "the ground state's order (spins opposed in all of the Ce1–Ce2 pairs at 4.36 Å, none of the Ce2–Ce2 pairs at 4.49 Å, none of the Ce1–Ce1 pairs at 6.33 Å, none of the Ce2–Ce2 pairs at 6.33 Å and none at 6.68 Å) with another filling of the orbitals", "energy_meV_per_magnetic_atom": -49}, {"order": "spins opposed in half of the Ce1–Ce2 pairs at 4.36 Å, half of the Ce2–Ce2 pairs at 4.49 Å, all of the Ce1–Ce1 pairs at 6.33 Å, all of the Ce2–Ce2 pairs at 6.33 Å and all at 6.68 Å", "energy_meV_per_magnetic_atom": -3.2}, {"order": "the ground state's order (spins opposed in all of the Ce1–Ce2 pairs at 4.36 Å, none of the Ce2–Ce2 pairs at 4.49 Å, none of the Ce1–Ce1 pairs at 6.33 Å, none of the Ce2–Ce2 pairs at 6.33 Å and none at 6.68 Å)", "energy_meV_per_magnetic_atom": 0}]}, "structure": {"cell": {"a": 6.332, "c": 12.662}, "sites": [["Ce", "4c", 0, 0.5, 0], ["Ce", "4e", 0, 0, 0.2361], ["As", "2a", 0, 0, 0], ["Te", "2b", 0, 0, 0.5], ["Te", "4d", 0, 0.5, 0.25]], "relaxed_in": "r²SCAN+rVV10", "starting_structure": "a calculated one from the Open Quantum Materials Database"}, "ground_state": {"method": "r²SCAN+rVV10", "program": "dft", "energy_above_hull_meV_per_atom": 28}, "notes_on_the_results": {"notes": ["The values with spin–orbit coupling rest on a further run, with no atom moved and the spins started along c. All the others leave it out. A small change in Ce's spin doesn't show that the coupling matters little. ", "By their coarse meshes of k-points, the list's energies can be several meV off.", "The polarisation is averaged over about 0.1 eV, and is negative since it favours the minority spin.", "Spins are opposed in all of the Ce1–Ce2 pairs at 4.35 Å and in none of the Ce1–Ce1 pairs at 4.48 Å. The pairs that Te bridges at over 140° are Ce–Te–Ce at 6.33 Å (174 to 180°) and 6.68 Å (180°), all parallel.", "This is the lowest state found from 13 collinear starts. The list's distances and energies, per Ce, are from rougher runs with fewer k-points, on the structure relaxed from parallel spins. With the two compared states relaxed and with the full k-points, the lowest of them no longer lies lower. Some spins of a parallel start turned over by themselves, so there is no relaxed parallel state to compare with. The list leaves out further states, from −49 up."]}}